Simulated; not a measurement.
{"formula": "Hf5Al3", "space_group": "P6_3/mcm", "property": "electron–phonon coupling and superconductivity", "method": {"name": "An attempt at harmonic phonons and their coupling to the electrons by linear response in r²SCAN, without spin–orbit coupling", "program": "dft", "known_error": "In our tests, several metals that have been made had an imaginary phonon in PBEsol, and of the 48 that didn't, three had one in r²SCAN."}, "notes": ["The run wasn't on the structure given, but on the one to which it relaxes again in r²SCAN without moments."], "caution": "The crystal's structure or ground state is in some doubt; see the notes after the results.", "structure": {"cell": {"a": 8.088, "c": 5.683}, "sites": [["Hf", "4d", "1/3", "2/3", 0], ["Hf", "6g", 0.239, 0, 0.25], ["Al", "6g", 0.6037, 0, 0.25]], "relaxed_in": "r²SCAN", "starting_structure": "a calculated one from the Materials Project"}, "values": {"electron_phonon_coupling_lambda": null, "superconducting_temperature_K": null}, "ground_state": {"method": "r²SCAN", "program": "dft", "energy_above_hull_meV_per_atom": 49, "magnetic_order": "ferromagnetic", "kind_of_order_is_decided_in_this_method": false}, "notes_on_the_results": {"notes": ["No value is given. The ground state has moments, which a run in PBEsol didn't keep, and this calculation is of the crystal without them.", "In r²SCAN it has an imaginary harmonic phonon, of 5.8i meV at q = (0.5, 0, 0) in the reciprocal axes of the cell that is given. The crystal may distort, or be held by its atoms' own motion, or the functional may be wrong. In that phonon, Al has 57% of the atoms' mean square displacement and Hf 43%. That displacement is 58% along c and 42% in the plane of a and b. Of the mean square motion between Al and its nearest neighbours (Hf), 1% is along the bonds and the rest across them.", "The remaining notes are on the crystal's structure and ground state.", "Learned potentials relaxed some other structures of this formula and put them higher, and DFT didn't calculate them, so one may still be lower.", "The magnetic order is undecided, since the lowest states are too close to rank with confidence. DFT often gives a metal weak moments that the real one lacks, so this one's may not be real."]}, "run_times": {"this_property": ["r²SCAN single point, 2 runs (16 atoms): 12 s (36 k-points) and 35 s (324 k-points) on 4 vCPUs (AMD EPYC).", "r²SCAN relaxation (16 atoms, 175 k-points, 4 steps): 12 s on 16 vCPUs (AMD EPYC).", "r²SCAN DFPT electron–phonon coupling with its ground state, Boltzmann resistivity and Eliashberg equations, stopped early after an imaginary phonon (16 atoms, 6×6×6 k-mesh, 2×2×2 q-mesh): 5.9 min on 60 vCPUs (Intel Xeon).", "Together these used 6.0 vCPU-hours."]}}